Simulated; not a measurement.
{"formula": "NdPuZn2Sb2O2", "space_group": "P4mm", "property": "effective masses", "method": {"name": "r²SCAN without spin–orbit coupling or phonons, as the bare bands' conductivity masses, averaged over each edge's carriers at 300 K", "program": "Our DFT code and BoltzTraP2 26.3.1", "known_error": "We have no test on magnets or on bands as narrow as its electrons', whose masses depend strongly on the functional, and whose real carriers often hop as small polarons."}, "notes": ["A carrier's mass is the harmonic mean over directions.", "The distance to the next band is the least at one k-point, among the states within 0.1 eV of the edge.", "Real 4f levels, which are left out, can lie within the gap, and then take the place of a band edge.", "The moments are held in their order, which a real crystal may have lost at 300 K. Another order, even of nearly the same energy, can halve or double a heavy mass.", "In reality an actinide's 5f bands are much changed by spin–orbit coupling and by correlation, which are left out, so the figures for any edge that is made of them are only a rough guide.", "The remaining notes are on the crystal's structure and ground state.", "Nd is calculated as trivalent, with its 4f electrons held in the core, so their moment and levels are left out. Its PAW file is pslibrary's, regenerated with an added f projector that was set by agreement with VASP.", "A partly filled 5f shell has several states in r²SCAN, and a calculation can end in one that is up to 0.1 eV per atom above the lowest, with another gap and another ranking of the magnetic orders.", "r²SCAN puts the filled 5f levels of plutonium too high and the empty ones too low, so the real gap may be much wider than r²SCAN's. Spin–orbit coupling, which is left out, splits the 5f bands of plutonium, and may change the band gap markedly.", "r²SCAN can choose the wrong magnetic order, or give one to a crystal that really has none."], "caution": "Some of these results are doubtful; see the notes after them.", "values": {"electron_mass_mₑ": 17, "electron_masses_by_direction_mₑ": {"in the ab plane": 14, "along c": 29}, "electron_density_of_states_mass_mₑ": 23, "effective_density_of_conduction_states_at_300_K_per_cm3": 2.7e+21, "distance_to_the_next_conduction_band_of_its_spin_eV": 0.0, "hole_mass_mₑ": 0.47, "hole_masses_by_direction_mₑ": {"in the ab plane": 0.34, "along c": 2.1}, "hole_density_of_states_mass_mₑ": 2.7, "effective_density_of_valence_states_at_300_K_per_cm3": 1.1e+20, "distance_to_the_next_valence_band_of_its_spin_eV": 0.0}, "structure": {"cell": {"a": 4.163, "c": 9.534}, "sites": [["Nd", "1a", 0, 0, 0], ["Pu", "1b", 0.5, 0.5, 0.2345], ["Zn", "2c", 0.5, 0, 0.6203], ["Sb", "1a", 0, 0, 0.4404], ["Sb", "1b", 0.5, 0.5, 0.805], ["O", "2c", 0.5, 0, 0.1223]], "relaxed_in": "r²SCAN", "starting_structure": "a calculated one from the Open Quantum Materials Database"}, "ground_state": {"method": "r²SCAN", "program": "our DFT code", "energy_above_hull_meV_per_atom": 7, "magnetic_order_without_4f_moments": "antiferromagnetic"}, "notes_on_the_results": {"notes": ["Spin–orbit coupling, which is left out, may take much of so narrow a gap or invert it, which would make these masses false.", "The magnetic cell is twice as large as the crystal's primitive cell. That folds the bands, so the next band can be the same one, brought from another wavevector.", "The remaining notes are on the crystal's structure and ground state.", "The ground state's moments on plutonium are the spins alone, without the orbital moments that spin–orbit coupling brings. The real moments on plutonium, and their order, may be quite different, or they may vanish.", "A further run in VASP shows that spin–orbit coupling may open, close or invert a gap in the ground state."]}, "run_times": {"this_property": ["Our DFT code, r²SCAN single point with band energies, 7 runs (16 atoms, 128 k-points, spin-polarised): from 64 s (bands at 130 k-points) to 6.4 min (bands at 245 k-points) on 16 vCPUs, summing to 21 min.", "BoltzTraP2, band interpolation and Boltzmann transport (16 atoms, 10 bands, 612 irreducible k-points): 16 s on 4 vCPUs (AMD EPYC).", "Together these used 5.7 vCPU-hours."]}}